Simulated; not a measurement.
{"formula": "Mg3Sb2", "space_group": "P-3m1", "property": "point defect", "of": {"defect": "Sn on Sb's site"}, "method": {"name": "DD-RSH-CAM supercell at one k-point, with the atoms held where r²SCAN+rVV10 left them after a search in PBEsol, and corrected for its size", "program": "VASP 6.6.1, with our DFT code for the band gap and the permittivities, and pydefect 0.10.1 for the correction", "known_error": "Four deep acceptors' levels were 0.4 to 1.2 eV deeper than measured."}, "notes": ["Charges from +1 to −1 were calculated, in a supercell of 50 atoms whose images lie 10.7 Å apart. There, at one mean-value k-point, away from Γ, VASP relaxed nine defect structures with PBEsol, and then, with r²SCAN+rVV10, the best at each charge that the defect held. A relaxation stops, often at its first step in the second functional, once it is predicted to gain under 4 meV more in the first or 8 meV in the second, and that gain is counted. One that runs out of steps may have up to 50 meV left. The size correction (after Kumagai and Oba) uses a static permittivity of 25 to 27 by axis.", "Only the nearest neighbours are listed, so longer bonds may be left out.", "The remaining notes are on the crystal's structure and ground state.", "A real form can lie above another if it is made at high pressure or temperature. DFT can also misrank two forms, as r²SCAN puts rutile above anatase, and hcp Co above bcc.", "Without spin–orbit coupling, a narrow gap in r²SCAN+rVV10 of a compound of Sb, Te, Hg or Tl can be too wide as well as too narrow.", "With spin–orbit coupling a gap in r²SCAN+rVV10 is usually too narrow, so it needn't be nearer the real one than the gap without."], "caution": "Some of these results are doubtful; see the notes after them.", "values": {"host_band_gap_eV": 0.62, "stable_charges": [0, -1], "transition_levels": [{"charges": "0/-1", "above_valence_band_eV": null, "below_conduction_band_eV": null}]}, "structure": {"cell": {"a": 4.554, "c": 7.216}, "sites": [["Mg", "1a", 0, 0, 0], ["Mg", "2d", "1/3", "2/3", 0.3666], ["Sb", "2d", "1/3", "2/3", 0.7721]], "relaxed_in": "r²SCAN+rVV10", "starting_structure": "a measured one from the Crystallography Open Database"}, "ground_state": {"method": "r²SCAN+rVV10", "program": "our DFT code", "energy_above_hull_meV_per_atom": 7, "magnetic_order": "none"}, "notes_on_the_results": {"notes": ["VASP then ran DD-RSH-CAM on three of the defect's structures and on the perfect cell, with the atoms held. Those are the states that were stable in r²SCAN or might become so, and the hybrid hasn't tested any other charge. The valence-band top is the perfect cell's highest level, moved by r²SCAN's step from its k-point to the true top, and the gap of 0.6 eV is DD-RSH-CAM's by our DFT code. These values leave out spin–orbit coupling, which narrows the ground state's gap by 0.12 eV. DD-RSH-CAM's share of exact exchange falls from 100% at short range to 9% at long range, which is the inverse of the crystal's electronic permittivity, and is half way between at 0.4 Å.", "A carrier is widely spread in the hybrid. In so small a cell its exchange with itself and the size correction then make its level too deep, so that isn't settled. In our tests such acceptors came out 0.15 to 0.35 eV deeper than measured.", "As the Fermi level rises through the gap, the defect's charge goes from 0 to −1. (0/−1) isn't settled, and came out 0.15 eV above the valence-band top and 0.47 eV below the conduction-band bottom. No positive state was found to be stable in the gap (though the crossing (+1/0) lies only 0.02 eV inside the valence band).", "Counting from the valence-band top, the study from r²SCAN+rVV10's energies, in HSE06's gap of 0.6 eV, has (0/−1) shallow, under 0.01 eV from the valence-band top by a hydrogen-like model.", "At a charge of −1, it has 7 Mg at 2.79 to 2.99 Å, where Sb had 7 Mg at 2.81 to 3.10 Å. At a charge of 0, with one unpaired electron and 31% of the atoms' spin on one Sn and two Sb, it has 7 Mg at 2.79 to 3.01 Å, where Sb had 7 Mg at 2.81 to 3.10 Å.", "At a charge of 0 a carrier has a wide orbital, which in so small a cell gains up to 0.15 eV too much by exchange with itself, so it may be bound that much less.", "The remaining notes are on the crystal's structure and ground state.", "The crystal lies 7 meV per atom above another structure of this formula, one from the Materials Project in space group Ia-3."]}, "run_times": {"this_property": ["Our DFT code, r²SCAN DFPT permittivity and Born charges with their ground state (5 atoms, 144 k-points, 1,152-point k-mesh for the density and further k-points of its own for the field's response): 1.8 min on 4 vCPUs (AMD EPYC).", "Our DFT code, RPA@r²SCAN dielectric matrix at one q-point with its ground state (5 atoms, 9 k-points, 1,163 empty bands, 150 eV screening cutoff): 12 s on 16 vCPUs (AMD EPYC).", "Our DFT code, DD-RSH-CAM single point (5 atoms, 144 k-points): 24 s on 16 vCPUs (AMD EPYC).", "Our DFT code, DD-RSH-CAM's screened stand-in single point with band energies (5 atoms, 144 k-points, bands at 2 k-points): 30 s on 16 vCPUs (AMD EPYC).", "Our DFT code, r²SCAN single point, 2 runs (5 atoms): 3 s (100 k-points) and 4 s (320 k-points) on 4 vCPUs (AMD EPYC).", "Our DFT code, r²SCAN single point with band energies, 4 runs (5 atoms): from 4 s (240 k-points, bands at 12 k-points) to 7 s (240 k-points, bands at 118 k-points) on 4 vCPUs (AMD EPYC), summing to 23 s.", "Our DFT code, HSE06 single point with band energies (5 atoms, 144 k-points, bands at 2 k-points): 33 s on 16 vCPUs (AMD EPYC).", "Our DFT code, r²SCAN DFPT Γ-point phonons, permittivity and Born charges with their ground state (5 atoms, 144 k-points, 1,152-point k-mesh for the density and further k-points of its own for the field's response): 46 s on 16 vCPUs (AMD EPYC).", "pydefect, finite-size charge corrections, 12 runs: 2 to 4 s each on 4 vCPUs (AMD EPYC), summing to 30 s.", "Its runs, timed or not, include those on the perfect crystal, and the semilocal search for the defect's structures."]}}